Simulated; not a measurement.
{"formula": "MgRhAsO6", "space_group": "P-31c", "property": "band gap and magnetic moments under pressure", "method": {"name": "r²SCAN, from cells of slightly less and more volume with the shape and atoms relaxed, at 0 K", "program": "dft", "known_error": "In our tests of r²SCAN on nine mostly stiff crystals without moments, the gap's dE/d ln V was on average 1.0 eV from the measured one and its dE/dP 7 meV per GPa, though a soft crystal's error per GPa can be many times that, and those tests say nothing of a magnet's slopes."}, "notes": ["The remaining notes are on the crystal's structure and ground state.", "r²SCAN can choose the wrong magnetic order, or give one to a crystal that really has none."], "caution": "Some of these results are doubtful; see the notes after them.", "structure": {"cell": {"a": 4.935, "c": 8.867}, "sites": [["Mg", "2b", 0, 0, 0], ["Rh", "2c", "1/3", "2/3", 0.25], ["As", "2d", "2/3", "1/3", 0.25], ["O", "12i", 0.0179, 0.3622, 0.6362]], "relaxed_in": "r²SCAN", "starting_structure": "a calculated one from the Alexandria database"}, "values": {"gap_slope_with_pressure_meV_per_GPa": -2.6, "gap_slope_with_log_volume_eV": 0.35, "least_direct_gap_slope_with_log_volume_eV": 0.76, "log_moment_slope_with_log_volume": 0.43, "hydrostatic_bulk_modulus_GPa": 131}, "ground_state": {"method": "r²SCAN", "program": "dft", "energy_above_hull_meV_per_atom": 101, "band_gap_eV": 0.17, "magnetic_order": "antiferromagnetic"}, "notes_on_the_results": {"notes": ["With 1% less and more volume (steps of 0.01 in ln V), and the shape and atoms relaxed, in the same magnetic order, the pressure changes by +1.35 and −1.28 GPa, which is a bulk modulus of 131 GPa. Each 1% of volume changes a by 0.18% and c by 0.65%.", "The r²SCAN gap changes by −4 meV when squeezed and by +3 meV when stretched, so dE/d ln V is 0.35 eV and dE/dP is −2.6 meV per GPa.", "The least direct gap changes by −8 meV when squeezed and by +7 meV when stretched, so its dE/d ln V is 0.76 eV and its dE/dP is −5.8 meV per GPa.", "The integral of the spin density's size, which is 0.22 μB per atom, changes by −0.44% when squeezed and by +0.42% when stretched, so d ln m/d ln V is 0.43.", "A slope of under 1 eV in the volume is within the method's error, so even its sign is unsure.", "The remaining notes are on the crystal's structure and ground state.", "Without a U, the gap in r²SCAN of a compound with moments on an open d shell can be several times too narrow.", "The ground state leaves out spin–orbit coupling, which is strong on Rh, and can change or remove the moments, and with them the order and any gap."]}, "run_times": {"this_property": ["r²SCAN relaxation in a fixed cell, 5 runs (18 atoms, 320 k-points, spin-polarised): from 18 s (2 steps) to 39 s (3 steps) on 16 vCPUs, summing to 2.5 min.", "r²SCAN single point with band energies, 3 runs (18 atoms, 320 k-points, bands at 76 k-points, spin-polarised): 17 to 20 s each on 16 vCPUs (AMD EPYC), summing to 57 s.", "Together these used 55 vCPU-minutes."]}}